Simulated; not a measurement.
{"series": "the reactions of one O vacancy (at O89, a vacancy of O) in a stack of HfO₂ on Ge(001), by the reagent", "what_changes": "the reagent", "about": "These values are gathered from the members' own records, and the series may have further members that aren't given here. A pair of members is compared in the methods that have both. The methods disagree on it if two put it in opposite orders, each by more than any stated margin, and it's otherwise too close to tell if one is within that margin. Signs are counted likewise. A percentage is null where the mean size is within the margin. Agreement between methods doesn't show that they're right.", "quantities": [{"quantity": "the barrier from the start, in eV", "methods_and_checks": [{"for": ["H that leaves", "a proton that strips its H"], "about": "Plane-wave PAW DFT, with waves that fade out about a cutoff of 510 eV and end at 561, the one k-point (¼, ¼, ¼) and 0.01 eV of Gaussian smearing. A learned potential proposed each route, and r²SCAN and HSE06 each relaxed its ends and its elastic band, unless a member's note says otherwise. The other hybrids are single points on HSE06's path, and the other functionals on r²SCAN's. Each member has its own lowest route, so the partner atoms can differ, as well as what the series changes. A route has a start and an end. Each is this route's own local minimum, with the reactants or the products side by side, and their lowest form can lie well under it. Against 10 measured activation energies of H₂'s reaction with dangling bonds and of the H's loss, with zero-point terms, HSE06 was 0.35 eV off on average (16% of their size). That missed our marks, but beat predicting no change between like cases. The others' mean misses were: HISS 0.36 eV (17%), r²SCAN 0.39 eV (18%). At the Si and Ge of a channel, its barriers counted from H₂ in the gas were on average 0.33 eV too low (21%), and its energies to free an H atom 0.48 eV too high (18%). Some of the measured barriers count from H₂ dissolved in the oxide, which could move that first error by 0.1 eV (6%) either way. Those are all in Si, SiGe, SiC or SiO₂, and no other material's, passivant's or step's energy was checked."}, {"for": ["H₂"], "about": "Plane-wave PAW DFT, with waves that fade out about a cutoff of 510 eV and end at 561, the one k-point (¼, ¼, ¼) and 0.01 eV of Gaussian smearing. A learned potential proposed each route, and r²SCAN and HSE06 each relaxed its ends and its elastic band, unless a member's note says otherwise. The other hybrids are single points on HSE06's path, and the other functionals on r²SCAN's. Each member has its own lowest route, so the partner atoms can differ, as well as what the series changes. A route has a start and an end. Each is this route's own local minimum, with the reactants or the products side by side, and their lowest form can lie well under it. A site alone was relaxed once from the clean stack's structure, with no search for lower forms. Against 10 measured activation energies of H₂'s reaction with dangling bonds and of the H's loss, with zero-point terms, HSE06 was 0.35 eV off on average (16% of their size). That missed our marks, but beat predicting no change between like cases. The others' mean misses were: HISS 0.36 eV (17%), r²SCAN 0.39 eV (18%). At the Si and Ge of a channel, its barriers counted from H₂ in the gas were on average 0.33 eV too low (21%), and its energies to free an H atom 0.48 eV too high (18%). Some of the measured barriers count from H₂ dissolved in the oxide, which could move that first error by 0.1 eV (6%) either way. Those are all in Si, SiGe, SiC or SiO₂, and no other material's, passivant's or step's energy was checked."}], "members": [{"member": "H that leaves", "note": "The step is H in the O vacancy → the vacancy + H on a nearby anion, in a cell of charge +1. In HSE06 and r²SCAN an atom over 5 Å away moves by over 0.4 Å between the ends, so the energies may include a change in the stack itself. The two paths differ in whether O93–Hf214 changes, so some of the functionals' spread may come from that.", "HSE06": 0.71, "HISS": 0.86, "r²SCAN": 0.68}, {"member": "H₂", "note": "The step is the O vacancy + H₂ → 2 H on its cations. In HSE06 and r²SCAN the step between the relaxed ends differs from its name, as Ge81–Ge82 also breaks, Ge87–O91 also breaks and Ge87–O93 also forms. The two paths differ in whether O115–Hf166 changes, so some of the functionals' spread may come from that.", "HSE06": 1.48, "r²SCAN": 1.35, "r²SCAN+rVV10": 1.31, "RPBE": 1.04}, {"member": "a proton that strips its H", "note": "The step is H in the O vacancy + H on a nearby anion → the vacancy + H₂, in a cell of charge +2. In HSE06 O93 has left its own site at the end, and lies 0.3 Å from the vacancy's. So the vacancy has moved, and the energies that use the end include that move."}]}, {"quantity": "the reverse barrier, in eV", "methods_and_checks": [{"for": ["H that leaves", "a proton that strips its H"], "about": "Plane-wave PAW DFT, with waves that fade out about a cutoff of 510 eV and end at 561, the one k-point (¼, ¼, ¼) and 0.01 eV of Gaussian smearing. A learned potential proposed each route, and r²SCAN and HSE06 each relaxed its ends and its elastic band, unless a member's note says otherwise. The other hybrids are single points on HSE06's path, and the other functionals on r²SCAN's. Each member has its own lowest route, so the partner atoms can differ, as well as what the series changes. A route has a start and an end. Each is this route's own local minimum, with the reactants or the products side by side, and their lowest form can lie well under it. Against 10 measured activation energies of H₂'s reaction with dangling bonds and of the H's loss, with zero-point terms, HSE06 was 0.35 eV off on average (16% of their size). That missed our marks, but beat predicting no change between like cases. The others' mean misses were: HISS 0.36 eV (17%), r²SCAN 0.39 eV (18%). At the Si and Ge of a channel, its barriers counted from H₂ in the gas were on average 0.33 eV too low (21%), and its energies to free an H atom 0.48 eV too high (18%). Some of the measured barriers count from H₂ dissolved in the oxide, which could move that first error by 0.1 eV (6%) either way. Those are all in Si, SiGe, SiC or SiO₂, and no other material's, passivant's or step's energy was checked."}, {"for": ["H₂"], "about": "Plane-wave PAW DFT, with waves that fade out about a cutoff of 510 eV and end at 561, the one k-point (¼, ¼, ¼) and 0.01 eV of Gaussian smearing. A learned potential proposed each route, and r²SCAN and HSE06 each relaxed its ends and its elastic band, unless a member's note says otherwise. The other hybrids are single points on HSE06's path, and the other functionals on r²SCAN's. Each member has its own lowest route, so the partner atoms can differ, as well as what the series changes. A route has a start and an end. Each is this route's own local minimum, with the reactants or the products side by side, and their lowest form can lie well under it. A site alone was relaxed once from the clean stack's structure, with no search for lower forms. Against 10 measured activation energies of H₂'s reaction with dangling bonds and of the H's loss, with zero-point terms, HSE06 was 0.35 eV off on average (16% of their size). That missed our marks, but beat predicting no change between like cases. The others' mean misses were: HISS 0.36 eV (17%), r²SCAN 0.39 eV (18%). At the Si and Ge of a channel, its barriers counted from H₂ in the gas were on average 0.33 eV too low (21%), and its energies to free an H atom 0.48 eV too high (18%). Some of the measured barriers count from H₂ dissolved in the oxide, which could move that first error by 0.1 eV (6%) either way. Those are all in Si, SiGe, SiC or SiO₂, and no other material's, passivant's or step's energy was checked."}], "members": [{"member": "H that leaves", "note": "The step is H in the O vacancy → the vacancy + H on a nearby anion, in a cell of charge +1. In HSE06 and r²SCAN an atom over 5 Å away moves by over 0.4 Å between the ends, so the energies may include a change in the stack itself. The two paths differ in whether O93–Hf214 changes, so some of the functionals' spread may come from that.", "HSE06": 2.12, "HISS": 2.4, "r²SCAN": 1.83}, {"member": "H₂", "note": "The step is the O vacancy + H₂ → 2 H on its cations. In HSE06 and r²SCAN the step between the relaxed ends differs from its name, as Ge81–Ge82 also breaks, Ge87–O91 also breaks and Ge87–O93 also forms. The two paths differ in whether O115–Hf166 changes, so some of the functionals' spread may come from that.", "HSE06": 1.92, "HISS": 2.17, "r²SCAN": 1.81, "r²SCAN+rVV10": 1.79, "RPBE": 1.57}, {"member": "a proton that strips its H", "note": "The step is H in the O vacancy + H on a nearby anion → the vacancy + H₂, in a cell of charge +2. In HSE06 O93 has left its own site at the end, and lies 0.3 Å from the vacancy's. So the vacancy has moved, and the energies that use the end include that move.", "HISS": 0.84, "r²SCAN": 1.04}]}, {"quantity": "the reaction energy, in eV", "methods_and_checks": [{"for": ["H that leaves", "a proton that strips its H"], "about": "Plane-wave PAW DFT, with waves that fade out about a cutoff of 510 eV and end at 561, the one k-point (¼, ¼, ¼) and 0.01 eV of Gaussian smearing. A learned potential proposed each route, and r²SCAN and HSE06 each relaxed its ends and its elastic band, unless a member's note says otherwise. The other hybrids are single points on HSE06's path, and the other functionals on r²SCAN's. Each member has its own lowest route, so the partner atoms can differ, as well as what the series changes. A route has a start and an end. Each is this route's own local minimum, with the reactants or the products side by side, and their lowest form can lie well under it. Against 10 measured activation energies of H₂'s reaction with dangling bonds and of the H's loss, with zero-point terms, HSE06 was 0.35 eV off on average (16% of their size). That missed our marks, but beat predicting no change between like cases. The others' mean misses were: HISS 0.36 eV (17%), r²SCAN 0.39 eV (18%). At the Si and Ge of a channel, its barriers counted from H₂ in the gas were on average 0.33 eV too low (21%), and its energies to free an H atom 0.48 eV too high (18%). Some of the measured barriers count from H₂ dissolved in the oxide, which could move that first error by 0.1 eV (6%) either way. Those are all in Si, SiGe, SiC or SiO₂, and no other material's, passivant's or step's energy was checked."}, {"for": ["H₂"], "about": "Plane-wave PAW DFT, with waves that fade out about a cutoff of 510 eV and end at 561, the one k-point (¼, ¼, ¼) and 0.01 eV of Gaussian smearing. A learned potential proposed each route, and r²SCAN and HSE06 each relaxed its ends and its elastic band, unless a member's note says otherwise. The other hybrids are single points on HSE06's path, and the other functionals on r²SCAN's. Each member has its own lowest route, so the partner atoms can differ, as well as what the series changes. A route has a start and an end. Each is this route's own local minimum, with the reactants or the products side by side, and their lowest form can lie well under it. A site alone was relaxed once from the clean stack's structure, with no search for lower forms. Against 10 measured activation energies of H₂'s reaction with dangling bonds and of the H's loss, with zero-point terms, HSE06 was 0.35 eV off on average (16% of their size). That missed our marks, but beat predicting no change between like cases. The others' mean misses were: HISS 0.36 eV (17%), r²SCAN 0.39 eV (18%). At the Si and Ge of a channel, its barriers counted from H₂ in the gas were on average 0.33 eV too low (21%), and its energies to free an H atom 0.48 eV too high (18%). Some of the measured barriers count from H₂ dissolved in the oxide, which could move that first error by 0.1 eV (6%) either way. Those are all in Si, SiGe, SiC or SiO₂, and no other material's, passivant's or step's energy was checked."}], "members": [{"member": "H that leaves", "note": "The step is H in the O vacancy → the vacancy + H on a nearby anion, in a cell of charge +1. In HSE06 and r²SCAN an atom over 5 Å away moves by over 0.4 Å between the ends, so the energies may include a change in the stack itself. The two paths differ in whether O93–Hf214 changes, so some of the functionals' spread may come from that."}, {"member": "H₂", "note": "The step is the O vacancy + H₂ → 2 H on its cations. In HSE06 and r²SCAN the step between the relaxed ends differs from its name, as Ge81–Ge82 also breaks, Ge87–O91 also breaks and Ge87–O93 also forms. The two paths differ in whether O115–Hf166 changes, so some of the functionals' spread may come from that.", "HSE06": -0.44, "HISS": -0.44, "r²SCAN": -0.46, "r²SCAN+rVV10": -0.47, "RPBE": -0.53}, {"member": "a proton that strips its H", "note": "The step is H in the O vacancy + H on a nearby anion → the vacancy + H₂, in a cell of charge +2. In HSE06 O93 has left its own site at the end, and lies 0.3 Å from the vacancy's. So the vacancy has moved, and the energies that use the end include that move.", "r²SCAN": 0.68}]}]}